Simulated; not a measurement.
{"formula": "GdP5", "space_group": "P2_1/m", "property": "magnetocrystalline anisotropy and orbital moments", "method": {"name": "r²SCAN with spin–orbit coupling, in the projected form, by second variation, and then self-consistently", "program": "dft", "known_error": "On insulators of Gd and Eu in our tests, the results that passed our checks missed the measured anisotropy by up to 0.4 meV for each such atom. r²SCAN has no unique form for spins that can tilt. On 60 random magnets with small cells, in the DFT code but with older PAW data and coarser k-meshes, the spin–orbit part in its multicollinear form, which we trust less, differed from the projected form's by a median of 21%, and had the other sign for 6."}, "notes": ["These values belong to the calculated collinear order, which may well not be the real one, and another order would have others.", "In the calculated order, spins are opposed in all of the Gd–Gd pairs at 4.99 Å and in none at 5.01 Å. The real crystal's pattern can be another.", "A half-filled f shell has next to no orbital moment, so its own anisotropy is small. In our tests on gadolinium and on compounds of it and of europium, the results that passed our checks missed the measured anisotropy by up to 0.4 meV for each such atom in insulators, in r²SCAN, and by up to 1.8 in metals, in PBEsol.", "The anisotropy is for 0 K, and includes the dipolar energy. We haven't tested the orbital moments against measurements.", "The remaining notes are on the crystal's structure and ground state.", "r²SCAN can choose the wrong magnetic order, or give one to a crystal that really has none."], "caution": "The crystal's structure or ground state is in some doubt; see the notes after the results.", "values": {"anisotropy_constant_MJ_per_m3": 0.2, "anisotropy_energy_meV_per_magnetic_atom": 0.16, "easy_axis": "[0.08 0 1]", "hard_axis": "[1 0 0.13]", "direction_is_clear_of_the_known_error": false, "orbital_moments_μB": {"spins along [0.08 0 1]": {"Gd": 0.014}, "spins along b": {"Gd": 0.01}}}, "structure": {"cell": {"a": 4.987, "b": 9.468, "c": 5.395, "beta": 102.36}, "sites": [["Gd", "2e", 0.0059, 0.25, 0.3493], ["P", "2e", 0.2844, 0.25, 0.898], ["P", "4f", 0.2897, 0.5298, 0.4025], ["P", "4f", 0.3844, 0.5914, 0.0454]], "relaxed_in": "r²SCAN", "starting_structure": "a measured one from the Crystallography Open Database"}, "ground_state": {"method": "r²SCAN", "program": "dft", "energy_above_hull_meV_per_atom": 0, "magnetic_order": "antiferromagnetic"}, "notes_on_the_results": {"notes": ["Spin–orbit coupling is added to the collinear state by second variation, and then self-consistently. In r²SCAN the spin moments within atomic spheres are Gd ±7.04 μB. Without spin–orbit coupling, and on a rough k-mesh, the gap is about 0.4 eV. With the coupling, the narrowest in the self-consistent runs is 0.27 eV.", "The easiest direction comes out as [0.08 0 1]. Spins along b cost 0.159 meV per magnetic atom more, and along [1 0 0.13], the hardest, 0.249. The barrier between the first two is K = 0.205 MJ/m³, to within about 0.001 from the k-points and their smearing. K is less than semilocal functionals can miss by for half-filled f shells, so which direction is easier isn't settled.", "In meV per magnetic atom, the energy along b less that along [0.08 0 1] is made of +0.181 from spin–orbit coupling in second variation, −0.013 from making it self-consistent and −0.009 from the dipolar fields between the atoms (without a sample's shape). Half the change in each element's spin–orbit energy is Gd +0.157, P +0.011. That splits what two elements cause together equally between them, and would add up to the first part if second order were exact.", "Orbital moments are means over a site's atoms, projected on orthogonalised (Löwdin) atomic orbitals, in second variation, and positive where parallel to the atom's spin.", "The dipolar part is summed over the spin density of the run without spin–orbit coupling. It leaves out each atom's field on itself, taking an atom to be all the points that lie nearest to it.", "In its projected form, r²SCAN sees the spin density only along the direction that is being tested, so a tilt of the spins away from that direction has no exchange field.", "The finest k-mesh has 360 points, with a smearing of 0.05 eV. The directions are compared by their free energies at that smearing. The PAW data and the cutoff, of 429 eV, are the defaults of the DFT code.", "The remaining notes are on the crystal's structure and ground state.", "In r²SCAN, a gap as narrow as this crystal's is often half the real one, or less."]}, "run_times": {"this_property": ["r²SCAN single point (24 atoms, 45 k-points, spin-polarised): 11 s on 16 vCPUs (Intel Xeon).", "NumPy and SciPy, dipolar sum over the spin density: 10 s on 16 vCPUs (Intel Xeon).", "r²SCAN single point with force-theorem magnetic anisotropy, continued from the converged state (24 atoms, 45 k-points, 360-point k-mesh for the non-self-consistent bands, spin-polarised): 3.0 min on 16 vCPUs (Intel Xeon).", "r²SCAN+SOC single point, 4 runs (24 atoms, 360 k-points, non-collinear): 3.3 to 4.7 min each on 16 vCPUs (Intel Xeon), summing to 16 min.", "Together these used 5.2 vCPU-hours."]}}